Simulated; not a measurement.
{"formula": "CsTlPbF4", "space_group": "I4mm", "property": "refractive index and optical absorption", "method": {"name": "r²SCAN by independent particles, moved to HSE06's gap, without excitons, local fields, phonons or spin–orbit coupling", "program": "dft", "known_error": "In our tests on 54 crystals with direct gaps over 1.2 eV, it missed the refractive index measured below the gap by 3% on average, while Abbe numbers were about a quarter too high, and absorption near the edge was often only half the measured."}, "notes": ["If p, d or f levels of Tl and Pb form a band edge, spin–orbit coupling mixes them, which can shrink the spread between polarisations.", "The onsets share the error of HSE06's gap. In our tests on ten halides of Tl or Pb, HSE06 without spin–orbit coupling missed the measured gap by 0.3 eV on average, either way.", "In our tests on five halides of Tl or Pb, HSE06's gap with the coupling was 0.4 to 1.0 eV narrower than the measured one.", "Coordinates of k are in the reciprocal axes of the conventional cell.", "The remaining notes are on the crystal's structure and ground state.", "Without spin–orbit coupling, the gap in r²SCAN of a halide of Tl or Pb is typically about 10% too narrow.", "With spin–orbit coupling a gap in r²SCAN is usually too narrow, so it needn't be nearer the real one than the gap without."], "caution": "Some of these results are doubtful; see the notes after them.", "structure": {"cell": {"a": 4.782, "c": 14.437}, "sites": [["Cs", "2a", 0, 0, 0], ["Tl", "2a", 0, 0, 0.2947], ["Pb", "2a", 0, 0, 0.6492], ["F", "2a", 0, 0, 0.4641], ["F", "2a", 0, 0, 0.8065], ["F", "4b", 0, 0.5, 0.1592]], "relaxed_in": "r²SCAN", "starting_structure": "a calculated one from the Alexandria database"}, "values": {"refractive_index_at_long_wavelengths": 1.73, "electronic_permittivity": 2.99, "refractive_index_at_589_nm": 1.77, "refractive_index_at_589_nm_by_polarisation": {"across c": 1.76, "along c": 1.78}, "birefringence_at_long_wavelengths": 0.022, "birefringence_at_589_nm": 0.02, "abbe_number": 25, "onset_of_direct_absorption_at_1_per_μm_eV": 4.05, "onset_above_band_gap_eV": 0.03, "onset_of_direct_absorption_at_10_per_μm_eV": 4.82, "direct_absorption_at_589_nm_per_μm": 0, "efficiency_of_an_ideal_solar_cell_0.5_μm_thick_by_direct_absorption_percent": 0.0}, "ground_state": {"method": "r²SCAN", "program": "dft", "energy_above_hull_meV_per_atom": 70, "magnetic_order": "none"}, "notes_on_the_results": {"notes": ["Every transition is moved up by 0.70 eV, which makes the least direct gap 4.04 eV, as in HSE06. The band gap in HSE06 is 4.02 eV, and without phonons nothing is absorbed between the two.", "The transition across r²SCAN's least direct gap, at the zone-boundary point k = (0.5, 0.5, 0), is allowed: its Kane energy 2|p|²/m is 1.47 eV, as a mean over polarisations (2.2 across c and 0.00 along c).", "Some polarisation reaches 1 per μm at 4.04 eV, and at 4.40 eV all of them do, a spread of 0.35 eV. By axis, it is first reached at 4.04 eV across c and 4.40 eV along c.", "Up to 11 eV, the mean ε₂, smoothed by 0.1 eV, has peaks of 0.92 at 4.9 eV, 3.8 at 6.3 eV, 3.2 at 7.5 eV and 2.5 at 9.2 eV.", "Spin–orbit coupling, which is left out, narrows the least direct gap by 0.39 eV, and may move the onsets by as much."]}, "run_times": {"this_property": ["HSE06 single point with band energies (7 atoms, 32 k-points, bands at 3 k-points): 12 s on 16 vCPUs (Intel Xeon).", "r²SCAN single point with independent-particle optics (7 atoms, 100 k-points, 50-point k-mesh for the optics, 64 bands, k·p interpolation between the k-points): 55 s on 4 vCPUs (Intel Xeon).", "r²SCAN single point with independent-particle optics (7 atoms, 100 k-points, 1 k-point for the optics, 15 empty bands): 12 s on 4 vCPUs (Intel Xeon).", "Together these used 7.7 vCPU-minutes."]}}